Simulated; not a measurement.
{"formula": "Na2ZnGeO4", "space_group": "Pc", "property": "electronic permittivity and Born charges", "method": {"name": "HSE06 perturbation theory, with the ions held, on the structure from r²SCAN", "program": "dft", "known_error": "In our tests of HSE06 on 19 crystals without moments, the electronic permittivity was typically 2% from the measured one, and at worst 35% too low."}, "notes": ["Those differ slightly, which adds to the error of any difference between the runs, and can by itself fail a check.", "The indices and the reflectance, at normal incidence, hold well below the gap and above the vibrations, and the polarisability is by Clausius and Mossotti's relation. A single permittivity is a mean over directions, and the single index and the reflectance follow from the mean electronic permittivity. The principal indices are listed lowest first, and the birefringence is their spread.", "Tensors have x along a and y in the plane of a and b, and a Born tensor is that of the atom at its site's listed position, with a row for each direction of the field. An element's sites are numbered in the structure's order.", "The structure's stability wasn't tested in HSE06.", "The remaining notes are on the crystal's structure and ground state.", "The gap in r²SCAN is typically 20 to 30% too narrow, by our tests."], "caution": "Some of these results are doubtful; see the notes after them.", "values": {"electronic_permittivity": 2.73, "refractive_index": 1.65, "principal_refractive_indices": [1.643, 1.653, 1.662], "birefringence": 0.019, "reflectance_below_the_gap": 0.061, "electronic_polarisability_Å3_per_formula_unit": 9.24, "electronic_permittivity_tensor": [[2.73, 0, 0], [0, 2.76, 0], [0, 0, 2.7]], "born_charges_e": [{"site": "Na1", "mean": 1.04, "tensor": [[1.05, 0, -0.04], [0.01, 1.04, -0.04], [0.02, 0.03, 1.02]]}, {"site": "Na2", "mean": 1.08, "tensor": [[1.09, -0.04, 0.02], [0, 1.02, -0.03], [0, 0, 1.11]]}, {"site": "Zn", "mean": 2.05, "tensor": [[2.05, -0.09, 0.2], [0.04, 2.14, 0.17], [-0.2, -0.19, 1.98]]}, {"site": "Ge", "mean": 2.96, "tensor": [[2.98, 0.1, -0.28], [-0.06, 2.97, 0.29], [0.29, -0.23, 2.92]]}, {"site": "O1", "mean": -1.77, "tensor": [[-2.33, 0.13, -0.36], [0.12, -1.31, 0.04], [-0.4, 0.19, -1.65]]}, {"site": "O2", "mean": -1.79, "tensor": [[-1.39, -0.04, -0.14], [-0.01, -2.12, -0.53], [-0.16, -0.51, -1.86]]}, {"site": "O3", "mean": -1.79, "tensor": [[-1.39, -0.09, 0.06], [-0.14, -2.34, -0.34], [0.01, -0.44, -1.63]]}, {"site": "O4", "mean": -1.78, "tensor": [[-2.05, -0.19, 0.53], [-0.13, -1.4, 0.14], [0.45, 0.3, -1.89]]}]}, "structure": {"cell": {"a": 5.314, "b": 5.573, "c": 8.9, "beta": 126.57}, "sites": [["Na", "2a", 0, 0.1793, 0], ["Na", "2a", 0.2526, 0.3197, 0.7552], ["Zn", "2a", 0.5157, 0.1864, 0.5054], ["Ge", "2a", 0.7675, 0.3157, 0.2527], ["O", "2a", 0.1222, 0.2939, 0.2784], ["O", "2a", 0.4788, 0.1544, 0.0501], ["O", "2a", 0.658, 0.3795, 0.7268], ["O", "2a", 0.8331, 0.206, 0.4584]], "relaxed_in": "r²SCAN", "starting_structure": "a measured one from the Crystallography Open Database"}, "ground_state": {"method": "r²SCAN", "program": "dft", "energy_above_hull_meV_per_atom": 0, "magnetic_order": "none"}, "notes_on_the_results": {"notes": ["The field's k-mesh was a little too coarse. So HSE06's response is corrected by two thirds of the change that r²SCAN shows from that mesh to a converged one, since HSE06's electronic permittivity changed by about that share in our tests. Uncorrected, the mean electronic permittivity is 2.71."]}, "run_times": {"this_property": ["HSE06 single point (16 atoms, 12 k-points): 12 s on 16 vCPUs (AMD EPYC).", "HSE06 DFPT permittivity and Born charges with their ground state (16 atoms, 12 k-points): 5.2 min on 16 vCPUs (AMD EPYC).", "r²SCAN DFPT permittivity and Born charges with their ground state (16 atoms, 12 k-points): 72 s on 4 vCPUs (AMD EPYC).", "r²SCAN DFPT permittivity and Born charges with their ground state (16 atoms, 48 k-points, further k-points of its own for the field's response): 74 s on 4 vCPUs (Intel Xeon Platinum 8488C).", "Together these used 97 vCPU-minutes."]}}